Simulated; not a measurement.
{"formula": "RbKS", "space_group": "Pnma", "property": "quasiparticle band gap", "method": {"name": "G₀W₀ from r²SCAN, without phonons or spin–orbit coupling, but for the values that name the coupling", "program": "dft", "known_error": "In our tests on 44 semiconductors without heavy atoms, none an oxide, G₀W₀ from r²SCAN missed the measured band gap by 0.15 eV on average, and was more often too wide."}, "notes": ["For the gap with spin–orbit coupling, each band edge is moved as the coupling moves it in r²SCAN.", "Excitons absorb light below this gap: by some tens of meV in a covalent semiconductor, by up to several tenths of an eV in an oxide, and by 1 to 4 eV where molecular ions or separate groups, such as NO₂⁻ or VO₄³⁻, hold them.", "The DFT code gives the quasiparticle levels, and our own scripts extrapolate them in plane waves and k-points and interpolate them onto a denser mesh of k-points."], "caution": "The crystal's structure or ground state is in some doubt; see the notes after the results.", "structure": {"cell": {"a": 8.135, "b": 4.977, "c": 9.38}, "sites": [["Rb", "4c", 0.0209, 0.25, 0.1821], ["K", "4c", 0.1502, 0.25, 0.576], ["S", "4c", 0.2635, 0.25, 0.8923]], "relaxed_in": "r²SCAN+rVV10", "starting_structure": "a calculated one from the Materials Project"}, "values": {"band_gap_eV": 4.43, "gap_type": "direct", "valence_top_at": "Γ", "conduction_bottom_at": "Γ", "least_direct_gap_eV": 4.43, "numerical_error_eV": 0.06, "quasiparticle_weight_at_valence_top": 0.77, "quasiparticle_weight_at_conduction_bottom": 0.84, "gap_between_the_same_states_in_r²SCAN_eV": 2.97, "gap_between_the_same_states_with_bare_exchange_eV": 9.4, "band_gap_with_spin_orbit_eV": 4.42, "gap_type_with_spin_orbit": "direct, or nearly so", "least_direct_gap_with_spin_orbit_eV": 4.42}, "ground_state": {"method": "r²SCAN+rVV10", "program": "dft", "energy_above_hull_meV_per_atom": 0, "band_gap_eV": 2.9, "magnetic_order": "none"}, "notes_on_the_results": {"notes": ["G₀W₀ starts from r²SCAN without rVV10, whose gap on this structure is 2.97 eV.", "On 16 k-points, with the screening and the empty bands cut off at 100 eV, G₀W₀'s gap is an unconverged 4.22 eV. Extrapolating the mesh, from 8 and 16 points, changes that by 0.00 eV. Extrapolating the basis, by runs with harder PAW files and cutoffs of up to 260 eV on a coarser mesh, and by a remainder that is fitted to higher cutoffs in small cells, changes it by +0.21 eV. The numerical error is about ±0.06 eV, mostly from the basis.", "Spin–orbit coupling changes r²SCAN's gap by under 0.02 eV.", "The remaining notes are on the crystal's structure and ground state.", "Learned potentials relaxed some other structures of this formula and put them higher, and DFT didn't calculate them, so one may still be lower."]}, "run_times": {"this_property": ["G₀W₀@r²SCAN quasiparticle energies with their ground state, 4 runs (12 atoms): from 17 s (2 k-points, 910 bands, 100 eV screening cutoff) to 1.7 min (2 k-points, 1,876 bands, 165 eV screening cutoff) on 4 vCPUs (Intel Xeon), summing to 3.5 min.", "G₀W₀@r²SCAN quasiparticle energies with their ground state, 2 runs (12 atoms): 62 s (16 k-points, 910 bands, 100 eV screening cutoff) and 73 s (2 k-points, 3,663 bands, 260 eV screening cutoff) on 16 vCPUs (Intel Xeon).", "r²SCAN+rVV10 single point with band energies (12 atoms, 24 k-points, bands at 2 k-points): 10 s on 4 vCPUs (Intel Xeon).", "r²SCAN single point, 2 runs (12 atoms): 12 s (24 k-points) and 26 s (108 k-points) on 4 vCPUs (AMD EPYC).", "r²SCAN single point with band energies (12 atoms, 24 k-points, bands at 54 k-points): 8 s on 16 vCPUs (AMD EPYC).", "r²SCAN single point with band energies (12 atoms, 24 k-points, bands at 4 k-points): 13 s on 4 vCPUs (AMD EPYC).", "r²SCAN+SOC single point with band energies (12 atoms, 24 k-points, with a search for the band edges over many further k-points): 9 s on 16 vCPUs (AMD EPYC).", "Together these used 59 vCPU-minutes."]}}